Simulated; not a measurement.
{"formula": "Cd2OTe", "space_group": "I-42d", "property": "electric field gradients and quadrupole couplings", "method": {"name": "r²SCAN", "program": "dft", "known_error": "In our tests on 74 crystals, 83 quadrupole couplings of various elements lay typically 10% from the measured ones, and within 25% four times in five, though small ones can be far off."}, "notes": ["The gradients are for atoms at rest. Vzz is the tensor's principal value of largest size. A coupling is the size of eQVzz/h, for the isotope's tabulated quadrupole moment Q (Stone, IAEA, INDC(NDS)-0833, 2021).", "Spin–orbit coupling is left out, which can move the gradients at and beside Te. In our tests it moved some heavy elements' by next to nothing, and Bi's in Bi₂Se₃ by over half.", "The remaining notes are on the crystal's structure and ground state.", "The gap of an oxide of Zn, Cd, In or tetravalent Sn in r²SCAN is often half the real one."], "structure": {"cell": {"a": 5.796, "c": 11.328}, "sites": [["Cd", "8d", 0.1557, 0.25, 0.125], ["O", "4a", 0, 0, 0], ["Te", "4b", 0, 0, 0.5]], "relaxed_in": "r²SCAN", "starting_structure": "a calculated one from the Alexandria database"}, "values": {"sites": {"Cd": {"Vzz_1e21_V_per_m2": -9.36, "asymmetry": 0.36}, "O": {"Vzz_1e21_V_per_m2": 2.82, "asymmetry": 0.0, "Vzz_axis": "along c", "isotope": "17O", "quadrupole_coupling_size_MHz": 1.75, "highest_NQR_line_MHz": 0.524}, "Te": {"Vzz_1e21_V_per_m2": -11.9, "asymmetry": 0.0}}}, "ground_state": {"method": "r²SCAN", "program": "dft", "energy_above_hull_meV_per_atom": 125, "magnetic_order": "none"}, "notes_on_the_results": {"notes": ["By Löwdin's projections, O's p orbital along the axis of Vzz holds 1.73 electrons, and the two across it 1.79 each on average. These counts move charge from anions to cations, so they compare only between sites with like neighbours, and to about 0.03 electron. In our tests an imbalance of under 0.2 electron followed the gradient poorly."]}, "run_times": {"this_property": ["r²SCAN single point with electric field gradients (8 atoms, 2,000 k-points): 15 s on 16 vCPUs (AMD EPYC).", "r²SCAN single point with electric field gradients (8 atoms, 972 k-points): 27 s on 4 vCPUs (AMD EPYC).", "r²SCAN single point (8 atoms, 432 k-points): 22 s on 4 vCPUs (AMD EPYC).", "Together these used 7.3 vCPU-minutes."]}}